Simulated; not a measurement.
{"what": "The passage of one V atom through monolayer 1H-MoS₂ with two S vacancies, one in each face and as close as they can be.", "series": ["Metals through monolayer 1H-MoS₂ with two S vacancies, one in each face and as close as they can be (the metal changes)", "V through openings in monolayer 1H-MoS₂ (the opening changes)", "V through sheets with two chalcogen vacancies, one in each face and as close as they can be (the sheet changes)"], "method": "Plane-wave PAW DFT in our DFT code, with a smooth cutoff about 450 eV, Gaussian smearing of 0.01 eV, a dipole correction and a search for lower electronic states at each minimum and top. Structures, and every value that names no other method, are from r²SCAN+rVV10 on Γ alone, at its own lattice constant. The values of HSE06+rVV10, rev-vdW-DF2, RPBE are single points at those structures, and not their own minima or saddles. HSE06's rVV10 has our DFT code's own fitted damping. RPBE has no dispersion. Each value under energies includes the change that r²SCAN+rVV10 gave on a Γ-centred 3×3 k-mesh. The periodic cell is neutral, with one guest, and the sheet free-standing, with no substrate, metal film or field. Energies are static, with no zero-point or thermal terms, and with collinear spin and no spin–orbit coupling.", "search": "The learned potential PET-MAD-S 1.6 proposed the structures: it dropped the atom on up to ten spots of each face (or of one, where they're alike) and put it at 16 random places in the sheet, all within 2.4 Å of the defect's middle, and relaxed 13 ways through, of which 2 had their minima relaxed in DFT. The minima and tops given here were then relaxed in r²SCAN+rVV10, with every atom free and the cell fixed, the tops by a climbing elastic band. The atom was also dropped into the widest channel in r²SCAN+rVV10 itself. The path is the lowest over all those hops, which may be joined through copies by symmetry. Hops that looked far lower than the highest weren't climbed. No path was tried on which the atom stays behind in place of one of the sheet's, so a lower route may exist.", "lab_check": "The barriers are unchecked, as we found no measured one for a metal's passage through a known opening. Against related measurements, mostly on supported sheets or bulk crystals, r²SCAN+rVV10 missed two of our marks. Taking a top under the free atom's energy plus 0.3 eV as passable, it gave 4 of 5 reported outcomes (3 of them inferred with DFT's help), but not the only one that was blocked, Au at bilayer silica. For K on graphene it gave a binding 46% (0.46 eV) stronger, and a height just over 7% lower, than those on graphite, against marks of 25% and 7%. It met our marks on 6 bond lengths in graphene's holes (1.2% off on average; 4 are EXAFS fits of N-doped carbon powders) and on adatoms' sites and magnetism (5 of 6 right, but not Co's site).", "known_errors": "The search can miss a lower path or minimum. A second one, with other random starts and twice the effort, moved 5 of 58 random cases' barriers by over 0.1 eV: one down by 0.4 eV (53%), and four up by 8 to 14%. Another learned potential led DFT to a barrier over 0.1 eV lower in 2 of 27 (by 4 to 5%), and to such a deeper minimum in 1 of 28 (by 7% of its binding). Cells about twice as large moved 10 barriers by 0.05 eV on average (1.5% of their mean, but 45% of the smallest), and their binding energies by up to 7%, though the cases that depend most on the k-mesh weren't among them. In 4 cases VASP, on the same structures, differed by up to 0.02 eV in the barrier (at most 8%) and up to 0.13 eV in the binding energy (29% of that one).", "definitions": "A minimum counts if the guest has pulled none of the sheet's atoms from its place and lies within 3.2 Å of the defect's axis, or else only where no other was found. A landing is the lowest such one that an atom dropped from that side relaxed into, which can lie within the sheet, or at which the proposed paths stopped at over 2.1 Å from the middle on that side, if the way from there has the same top. A barrier is the path's top over that landing, so it leaves out the energy to get away again afterwards. The binding energy is the free atom's and the empty sheet's, less that of the deepest minimum that counts, which needn't lie on the path. A height is over the sheet's middle plane, as that lies about the atom. The solid metal is bcc V.", "empty_sheet": {"cell": "Mo27S52", "unstrained_lattice_constant_A": 3.172, "faces_are_alike": true, "widest_straight_channel_radius_to_the_nuclei_A": 1.73, "cell_moment_muB": {"r²SCAN+rVV10": 0.0, "HSE06+rVV10": 0.0, "rev-vdW-DF2": 0.0, "RPBE": 0.0}, "highest_filled_and_lowest_empty_level_from_the_upper_vacuum_eV": {"r²SCAN+rVV10": [-6.07, -4.88], "HSE06+rVV10": [-6.38, -4.7]}, "about": "This is the lowest form that was found from starts near the plain cut. One whose atoms have hopped to other sites could be lower.", "largest_move_as_the_opening_relaxed_A": 0.18}, "free_atom_moment_muB": {"r²SCAN+rVV10": 5.0, "HSE06+rVV10": 5.0, "rev-vdW-DF2": 5.0, "RPBE": 5.0}, "energies": {"barrier_from_above_eV": {"r²SCAN+rVV10": 2.68, "HSE06+rVV10": 3.02, "rev-vdW-DF2": 2.33, "RPBE": 2.66}, "binding_energy_eV": {"r²SCAN+rVV10": 3.82, "HSE06+rVV10": 3.75, "rev-vdW-DF2": 4.11, "RPBE": 3.37}, "top_over_the_free_atom_eV": {"r²SCAN+rVV10": -1.15, "HSE06+rVV10": -0.73, "rev-vdW-DF2": -1.78, "RPBE": -0.71}, "deepest_minimum_over_the_solid_metal_eV": {"r²SCAN+rVV10": 1.09}, "top_over_the_solid_metal_eV": {"r²SCAN+rVV10": 3.76}, "deepest_minimum_over_an_adatom_on_the_perfect_sheet_eV": {"r²SCAN+rVV10": -1.39, "HSE06+rVV10": -1.74, "rev-vdW-DF2": -1.46, "RPBE": -1.35}, "top_over_an_adatom_on_the_perfect_sheet_eV": {"r²SCAN+rVV10": 1.29, "HSE06+rVV10": 1.28, "rev-vdW-DF2": 0.88, "RPBE": 1.31}}, "agreement": {"barrier_from_above": "The 4 functionals span 0.69 eV (26% of r²SCAN+rVV10's value), and agree on the sign.", "binding_energy": "The 4 functionals span 0.74 eV (19% of r²SCAN+rVV10's value), and agree on the sign.", "top_over_the_free_atom": "The 4 functionals span 1.07 eV (93% of r²SCAN+rVV10's value), and agree on the sign."}, "rates": {"about": "log₁₀ of the passages a second of an atom at the upper landing, by Arrhenius's law with an assumed, and not calculated, attempt frequency of 10¹³ per second. It leaves out getting away on the far side, and the atom's leaving by easier ways.", "at_100_C": {"r²SCAN+rVV10": -23.2, "HSE06+rVV10": -27.8, "rev-vdW-DF2": -18.5, "RPBE": -22.9, "spread_in_decades": 9.3}, "at_400_C": {"r²SCAN+rVV10": -7.1, "HSE06+rVV10": -9.6, "rev-vdW-DF2": -4.4, "RPBE": -6.9, "spread_in_decades": 5.2}}, "landing_from_above": {"height_A": 1.86, "nearest_neighbours_A": {"Mo": [2.51, 2.51, 2.71], "S": [2.75, 2.75]}, "guest_hirshfeld_moment_muB": 1.61, "guest_bader_charge_e": 0.93, "largest_move_of_a_sheet_atom_A": 0.15, "cell_moment_muB": {"r²SCAN+rVV10": 1.0, "HSE06+rVV10": 1.0, "rev-vdW-DF2": 1.0, "RPBE": 1.0}, "highest_filled_and_lowest_empty_level_from_the_upper_vacuum_eV": {"r²SCAN+rVV10": [-5.43, -4.5], "HSE06+rVV10": [-5.76, -4.27]}}, "top_of_the_path": {"height_A": 0.0, "nearest_neighbours_A": {"Mo": [2.07, 2.66, 2.79, 2.92], "S": [2.21, 2.22, 2.41, 2.56]}, "guest_hirshfeld_moment_muB": 0.49, "guest_bader_charge_e": 1.12, "sheet_bonds_opened": ["Mo–S from 2.39 to 3.89 Å", "Mo–S from 2.39 to 3.61 Å"], "largest_move_of_a_sheet_atom_A": 1.23, "cell_moment_muB": {"r²SCAN+rVV10": 1.0, "HSE06+rVV10": 1.0, "rev-vdW-DF2": 1.0, "RPBE": 1.0}, "highest_filled_and_lowest_empty_level_from_the_upper_vacuum_eV": {"r²SCAN+rVV10": [-5.66, -5.26], "HSE06+rVV10": [-6.06, -5.14]}, "energy_of_bending_the_sheet_alone_eV": 5.95}, "path": {"about": "From above to below, in r²SCAN+rVV10, without the finer mesh. Energies count from the landing from above, and the images' include the smearing's entropy.", "steps": [{"minimum_eV": 0.0, "height_A": 1.86, "nearest_neighbours_A": {"Mo": [2.51, 2.51, 2.71], "S": [2.75, 2.75]}}, {"hop": "climbed", "top_eV": 1.73, "images_height_A": [1.86, 1.84, 2.07, 2.05, 1.73, 1.58, 1.29, 0.41, 0.09], "images_eV": [0.0, 0.01, 0.31, 1.37, 1.33, 1.44, 1.73, 0.87, 0.38], "images_cell_moment_muB": [1.0, 1.0, 1.0, 1.0, 1.0, 1.0, 1.0, 1.0, 1.0]}, {"minimum_eV": 0.38, "height_A": 0.09, "nearest_neighbours_A": {"S": [2.31, 2.31, 2.33, 2.42], "Mo": [2.33, 3.03, 3.06, 3.08, 3.12, 3.22]}}, {"hop": "climbed", "top_eV": 2.67, "images_height_A": [0.09, 0.23, 0.13, 0.0, 0.02, -0.07, -0.22, -0.09], "images_eV": [0.38, 0.64, 1.89, 2.67, 2.57, 2.53, 0.91, 0.38], "images_cell_moment_muB": [1.0, 1.0, 1.0, 1.0, 1.0, 1.0, 1.0, 1.0]}, {"minimum_eV": 0.38, "height_A": -0.09, "nearest_neighbours_A": {"S": [2.31, 2.31, 2.33, 2.42], "Mo": [2.33, 3.03, 3.06, 3.08, 3.12, 3.22]}}, {"hop": "climbed", "top_eV": 1.73, "images_height_A": [-0.09, -0.1, -0.37, -1.29, -1.58, -2.13, -1.89, -1.9, -1.86], "images_eV": [0.38, 0.43, 0.83, 1.73, 1.39, 0.99, 0.03, 0.1, 0.0], "images_cell_moment_muB": [1.0, 1.0, 1.0, 1.0, 1.0, 1.0, 1.0, 1.0, 1.0], "its_dips_relaxed": [{"minimum_eV": 0.0, "height_A": -1.86, "nearest_neighbours_A": {"Mo": [2.51, 2.51, 2.72], "S": [2.74, 2.74]}}]}, {"minimum_eV": 0.0, "height_A": -1.86, "nearest_neighbours_A": {"Mo": [2.51, 2.51, 2.71], "S": [2.75, 2.75]}}], "crosses_this_far_from_the_axis_A": 2.4, "higher_paths_tops_eV": [2.7]}, "structures": {"about": "Cartesian positions in Å, from r²SCAN+rVV10, of the guest and of 24 of the sheet's atoms about its way.", "cell": [[14.276, 8.242, 0.0], [-14.276, 8.242, 0.0], [0.0, 0.0, 17.0]], "empty": ["Mo 3.12 -1.80 0.00", "Mo 1.43 0.82 0.00", "S 3.05 0.02 1.55", "S 3.05 0.02 -1.55", "S -4.75 2.74 1.55", "S -4.75 2.74 -1.55", "Mo -1.43 0.82 0.00", "Mo -3.15 3.62 0.00", "S -1.54 2.63 1.55", "S -1.54 2.63 -1.55", "Mo 0.00 3.60 0.00", "S 1.54 2.63 1.55", "S 1.54 2.63 -1.55", "Mo -3.12 -1.80 0.00", "S -1.51 -2.65 1.55", "S -1.51 -2.65 -1.55", "Mo 0.00 -1.65 0.00", "S 1.51 -2.65 1.55", "S 1.51 -2.65 -1.55", "S -4.73 -2.73 1.55", "S -4.73 -2.73 -1.55", "Mo -4.71 0.92 0.00", "S -3.05 0.02 1.55", "S -3.05 0.02 -1.55"], "landing_from_above": ["V -0.28 -0.16 1.82", "Mo 3.15 -1.81 -0.01", "Mo 1.46 0.84 0.00", "S 3.05 0.00 1.57", "S 3.09 0.00 -1.55", "S -4.73 2.74 1.55", "S -4.75 2.74 -1.56", "Mo -1.52 0.87 -0.11", "Mo -3.16 3.64 -0.01", "S -1.54 2.64 1.51", "S -1.54 2.74 -1.61", "Mo 0.00 3.63 -0.01", "S 1.53 2.64 1.57", "S 1.54 2.67 -1.55", "Mo -3.14 -1.82 -0.03", "S -1.51 -2.61 1.55", "S -1.58 -2.71 -1.61", "Mo -0.01 -1.75 -0.11", "S 1.51 -2.65 1.51", "S 1.60 -2.70 -1.61", "S -4.73 -2.73 1.55", "S -4.76 -2.75 -1.56", "Mo -4.71 0.91 -0.01", "S -3.01 0.00 1.54", "S -3.14 -0.02 -1.61"], "top_of_the_path": ["V -2.32 0.76 -0.10", "Mo 3.16 -1.77 0.04", "Mo 1.92 1.02 0.00", "S 3.27 0.02 1.65", "S 3.31 -0.01 -1.59", "S -4.78 2.71 1.54", "S -4.83 2.74 -1.55", "Mo -0.29 0.86 -0.47", "Mo -3.16 3.56 -0.03", "S -1.41 2.43 1.37", "S -1.54 2.64 -1.66", "Mo 0.09 3.67 -0.09", "S 1.67 2.81 1.55", "S 1.72 2.78 -1.65", "Mo -3.29 -1.86 -0.03", "S -1.64 -2.66 1.56", "S -1.58 -2.65 -1.52", "Mo -0.08 -1.71 0.06", "S 1.51 -2.62 1.59", "S 1.49 -2.60 -1.50", "S -4.83 -2.79 1.55", "S -4.85 -2.81 -1.56", "Mo -4.98 0.88 -0.02", "S -3.43 -0.09 1.62", "S -3.52 -0.13 -1.73"]}, "run_times": ["relaxation with r²SCAN+rVV10 in our DFT code (3 atoms): 6 s on 8 vCPUs (AMD EPYC).", "starting structures, relaxed by the learned potential PET-MAD-S 1.6 (79 atoms): 47 s on 4 vCPUs (AMD EPYC).", "r²SCAN+rVV10 relaxations in our DFT code, with searches for lower electronic states, 24 runs (79 to 80 atoms): 88 to 1,616 s each on 16 vCPUs (AMD EPYC, Intel Xeon).", "a search for resting places and paths, by the learned potential PET-MAD-S 1.6 (80 atoms): 1,950 s on 8 vCPUs (AMD EPYC).", "r²SCAN+rVV10 climbing elastic band in our DFT code, with a search for lower electronic states at its top, 5 runs (80 atoms): 1,514 to 4,016 s each on 16 vCPUs (AMD EPYC, Intel Xeon).", "single points in our DFT code, with searches for lower electronic states, by r²SCAN+rVV10, rev-vdW-DF2, RPBE, 4 runs (1 to 80 atoms): 73 to 466 s each on 16 vCPUs (AMD EPYC).", "HSE06+rVV10 single point in our DFT code, started from r²SCAN+rVV10's, with searches for lower electronic states, 3 runs (1 to 80 atoms): 24 to 37 s each on one H200.", "single points in our DFT code, with searches for lower electronic states, by r²SCAN+rVV10 (79 atoms): 373 s on 16 vCPUs (AMD EPYC).", "HSE06+rVV10 single point in our DFT code, started from r²SCAN+rVV10's, with searches for lower electronic states (79 atoms): 34 s on one H100.", "r²SCAN+rVV10 relaxation of the solid metal in our DFT code (1 atoms): 11 s on 8 vCPUs (AMD EPYC)."]}